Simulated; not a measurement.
{"material": "amorphous Y₀.₉La₀.₁O₁.₅ on GaN", "family": "amorphous insulators on GaN and silicon carbide", "design": {"channel": "GaN", "host": "Y", "guest": "La", "share": 0.1, "nitrogen": 0}, "what": "one periodic stack of partly crystallised Y₀.₉La₀.₁O₁.₅ and GaN(0001), with two interfaces", "formula": "Ga120La4Y36H18N120O69", "method": "Quenched from the melt with the learned potential PET-MAD, and partly relaxed in r²SCAN with the channel's inner planes held. The barriers use this stack's line-up, HSE06 edges for the channel, and dielectric-dependent PBE0 edges for the vibrating glass. The channel is two mirrored halves, whose backs are capped with hydrogen and face each other across a gap.", "check_against_measurements": {"summary": "Barriers for holes were compared with 18 photoemission values from three groups, mostly of simple oxides on GaN. A change of insulator within one group's values was 0.63 eV off, against 1.03 eV for predicting no change, but among the metal oxides alone it was hardly better than predicting no change. Barriers for electrons failed the same check (1.6 eV off, no better than no change), and oxynitrides, the interface's own dipole and the other properties are unchecked.", "properties": {"barrier for holes": {"bar": "missed, with an error in a change of 0.63 eV, where 0.5 was allowed and predicting no change gives 1.03", "least_change_taken_as_resolved": "0.65 eV"}}, "failed": {"barrier for electrons": "an error in a change of 1.63 eV, against a bar of 0.50 and 1.60 for predicting no change"}}, "known_limit": "Against 12 measured cases on GaN and SiC, ten of this method's conduction edges were within about 0.8 eV, as often high as low. MgO's was about 3 eV too low, and that of an oxide of Al and Ti 1.5 eV too high. So a change in the barrier for electrons between insulators was no better than predicting none.", "caveats": ["By our own rule, a cell is partly crystallised if its cations' strongest Bragg peak is over half a perfect crystal's. Glassy ones have 0.15 to 0.4 of it, and some lie between.", "The hybrid's gaps of these glasses can miss those of real films by about 2 eV either way. Silica's is 9.9 eV against a measured 8.9 (Afanas'ev and Stesmans, 2000), and MgO's barriers on GaN are 2.3 eV for holes and 0.1 for electrons, against a measured 1.2 and 2.8 (Supardan and colleagues, 2019)."], "quench_ps": 13.8, "partly_crystallised": true, "strongest_bragg_peak_of_the_cations": 0.511, "barriers_ev": {"electrons": 1.542, "holes": 0.866}, "r2scan_gap_at_one_k_point_ev": 2.363, "largest_force_left_ev_angstrom": 0.108, "structure_from_learned_potential": {"lattice_angstrom": [[9.567, 5.524, 0.0], [-9.567, 5.524, 0.0], [0.0, 0.0, 46.427]], "sites_fractional": [["Ga", 0.0086, 0.5056, 0.6072], ["Ga", 0.1696, 0.8361, 0.605], ["Ga", 0.9933, 0.9983, 0.6017], ["Ga", 0.1673, 0.3373, 0.5938], ["Ga", 0.3361, 0.6715, 0.5969], ["Ga", 0.3267, 0.1672, 0.6059], ["Ga", 0.5058, 0.4984, 0.6092], ["Ga", 0.6656, 0.8335, 0.6071], ["Ga", 0.4993, 0.0109, 0.606], ["Ga", 0.673, 0.3386, 0.6053], ["Ga", 0.8368, 0.6699, 0.6064], ["Ga", 0.8315, 0.1647, 0.6061], ["N", 0.1685, 0.6685, 0.5898], ["N", 0.3316, 0.0041, 0.5907], ["N", 0.1638, 0.1681, 0.5889], ["N", 0.3394, 0.5038, 0.5913], ["N", 0.5012, 0.8405, 0.5914], ["N", 0.4996, 0.3325, 0.5919], ["N", 0.6658, 0.6665, 0.592], ["N", 0.8262, 0.9986, 0.5901], ["N", 0.6701, 0.1705, 0.5907], ["N", 0.8419, 0.5056, 0.5916], ["N", 0.0025, 0.8352, 0.5902], ["N", 0.9983, 0.335, 0.5904], ["Ga", 0.1644, 0.6667, 0.5477], ["Ga", 0.3333, 0.0005, 0.5489], ["Ga", 0.1669, 0.1639, 0.5469], ["Ga", 0.3376, 0.5017, 0.5469], ["Ga", 0.5034, 0.8374, 0.5484], ["Ga", 0.5003, 0.3332, 0.5497], ["Ga", 0.6671, 0.6669, 0.5499], ["Ga", 0.8315, 0.9998, 0.5485], ["Ga", 0.6671, 0.1676, 0.549], ["Ga", 0.8341, 0.5011, 0.5494], ["Ga", 0.9998, 0.8322, 0.5486], ["Ga", 0.9958, 0.3332, 0.5478], ["N", 0.0, 0.5, 0.5346], ["N", 0.1667, 0.8333, 0.5346], ["N", 0.0, 0.0, 0.5346], ["N", 0.1667, 0.3333, 0.5346], ["N", 0.3333, 0.6667, 0.5346], ["N", 0.3333, 0.1667, 0.5346], ["N", 0.5, 0.5, 0.5346], ["N", 0.6667, 0.8333, 0.5346], ["N", 0.5, 0.0, 0.5346], ["N", 0.6667, 0.3333, 0.5346], ["N", 0.8333, 0.6667, 0.5346], ["N", 0.8333, 0.1667, 0.5346], ["Ga", 0.0, 0.5, 0.4925], ["Ga", 0.1667, 0.8333, 0.4925], ["Ga", 0.0, 0.0, 0.4925], ["Ga", 0.1667, 0.3333, 0.4925], ["Ga", 0.3333, 0.6667, 0.4925], ["Ga", 0.3333, 0.1667, 0.4925], ["Ga", 0.5, 0.5, 0.4925], ["Ga", 0.6667, 0.8333, 0.4925], ["Ga", 0.5, 0.0, 0.4925], ["Ga", 0.6667, 0.3333, 0.4925], ["Ga", 0.8333, 0.6667, 0.4925], ["Ga", 0.8333, 0.1667, 0.4925], ["N", 0.1667, 0.6667, 0.4787], ["N", 0.3333, 1.0, 0.4787], ["N", 0.1667, 0.1667, 0.4787], ["N", 0.3333, 0.5, 0.4787], ["N", 0.5, 0.8333, 0.4787], ["N", 0.5, 0.3333, 0.4787], ["N", 0.6667, 0.6667, 0.4787], ["N", 0.8333, 1.0, 0.4787], ["N", 0.6667, 0.1667, 0.4787], ["N", 0.8333, 0.5, 0.4787], ["N", 0.0, 0.8333, 0.4787], ["N", 1.0, 0.3333, 0.4787], ["Ga", 0.1667, 0.6667, 0.4365], ["Ga", 0.3333, 1.0, 0.4365], ["Ga", 0.1667, 0.1667, 0.4365], ["Ga", 0.3333, 0.5, 0.4365], ["Ga", 0.5, 0.8333, 0.4365], ["Ga", 0.5, 0.3333, 0.4365], ["Ga", 0.6667, 0.6667, 0.4365], ["Ga", 0.8333, 1.0, 0.4365], ["Ga", 0.6667, 0.1667, 0.4365], ["Ga", 0.8333, 0.5, 0.4365], ["Ga", 0.0, 0.8333, 0.4365], ["Ga", 1.0, 0.3333, 0.4365], ["N", 0.0, 0.5, 0.4227], ["N", 0.1667, 0.8333, 0.4227], ["N", 0.0, 0.0, 0.4227], ["N", 0.1667, 0.3333, 0.4227], ["N", 0.3333, 0.6667, 0.4227], ["N", 0.3333, 0.1667, 0.4227], ["N", 0.5, 0.5, 0.4227], ["N", 0.6667, 0.8333, 0.4227], ["N", 0.5, 0.0, 0.4227], ["N", 0.6667, 0.3333, 0.4227], ["N", 0.8333, 0.6667, 0.4227], ["N", 0.8333, 0.1667, 0.4227], ["Ga", 0.0, 0.5, 0.3806], ["Ga", 0.1667, 0.8333, 0.3806], ["Ga", 0.0, 0.0, 0.3806], ["Ga", 0.1667, 0.3333, 0.3806], ["Ga", 0.3333, 0.6667, 0.3806], ["Ga", 0.3333, 0.1667, 0.3806], ["Ga", 0.5, 0.5, 0.3806], ["Ga", 0.6667, 0.8333, 0.3806], ["Ga", 0.5, 0.0, 0.3806], ["Ga", 0.6667, 0.3333, 0.3806], ["Ga", 0.8333, 0.6667, 0.3806], ["Ga", 0.8333, 0.1667, 0.3806], ["N", 0.1667, 0.6667, 0.3668], ["N", 0.3333, 1.0, 0.3668], ["N", 0.1667, 0.1667, 0.3668], ["N", 0.3333, 0.5, 0.3668], ["N", 0.5, 0.8333, 0.3668], ["N", 0.5, 0.3333, 0.3668], ["N", 0.6667, 0.6667, 0.3668], ["N", 0.8333, 1.0, 0.3668], ["N", 0.6667, 0.1667, 0.3668], ["N", 0.8333, 0.5, 0.3668], ["N", 0.0, 0.8333, 0.3668], ["N", 1.0, 0.3333, 0.3668], ["H", 0.3333, 1.0, 0.3448], ["H", 0.1667, 0.1667, 0.3448], ["H", 0.3333, 0.5, 0.3448], ["H", 0.5, 0.8333, 0.3448], ["H", 0.6667, 0.6667, 0.3448], ["H", 0.6667, 0.1667, 0.3448], ["H", 0.8333, 0.5, 0.3448], ["H", 0.0, 0.8333, 0.3448], ["H", 1.0, 0.3333, 0.3448], ["Ga", 0.998, 0.5037, 0.9982], ["Ga", 0.1692, 0.8336, 0.0006], ["Ga", 0.0015, 0.0005, 0.0004], ["Ga", 0.1717, 0.3296, 0.9988], ["Ga", 0.3322, 0.661, 0.9963], ["Ga", 0.335, 0.1636, 1.0], ["Ga", 0.5051, 0.5044, 0.0005], ["Ga", 0.6689, 0.836, 0.9985], ["Ga", 0.4938, 0.9858, 0.9999], ["Ga", 0.6668, 0.3274, 0.0026], ["Ga", 0.8333, 0.668, 0.999], ["Ga", 0.8321, 0.1663, 0.0079], ["N", 0.168, 0.664, 0.0127], ["N", 0.3352, 0.9988, 0.0146], ["N", 0.1686, 0.1649, 0.0139], ["N", 0.3331, 0.4981, 0.0132], ["N", 0.4977, 0.8236, 0.0135], ["N", 0.5016, 0.3341, 0.014], ["N", 0.6709, 0.6716, 0.0137], ["N", 0.8343, 0.0002, 0.0146], ["N", 0.6606, 0.1559, 0.0154], ["N", 0.8327, 0.5004, 0.0139], ["N", 0.0004, 0.8324, 0.0137], ["N", 0.0024, 0.335, 0.0122], ["Ga", 0.168, 0.6666, 0.0551], ["Ga", 0.3335, 0.0, 0.0561], ["Ga", 0.1673, 0.1666, 0.0558], ["Ga", 0.3337, 0.5009, 0.0552], ["Ga", 0.4993, 0.8312, 0.0553], ["Ga", 0.4995, 0.3336, 0.056], ["Ga", 0.6676, 0.6675, 0.0556], ["Ga", 0.8331, 0.9977, 0.0568], ["Ga", 0.6639, 0.1646, 0.0574], ["Ga", 0.8341, 0.5012, 0.0558], ["Ga", 0.0, 0.8327, 0.0557], ["Ga", 0.0028, 0.3361, 0.0561], ["N", 0.0, 0.5, 0.0697], ["N", 0.1667, 0.8333, 0.0697], ["N", 0.0, 0.0, 0.0697], ["N", 0.1667, 0.3333, 0.0697], ["N", 0.3333, 0.6667, 0.0697], ["N", 0.3333, 0.1667, 0.0697], ["N", 0.5, 0.5, 0.0697], ["N", 0.6667, 0.8333, 0.0697], ["N", 0.5, 0.0, 0.0697], ["N", 0.6667, 0.3333, 0.0697], ["N", 0.8333, 0.6667, 0.0697], ["N", 0.8333, 0.1667, 0.0697], ["Ga", 0.0, 0.5, 0.1119], ["Ga", 0.1667, 0.8333, 0.1119], ["Ga", 0.0, 0.0, 0.1119], ["Ga", 0.1667, 0.3333, 0.1119], ["Ga", 0.3333, 0.6667, 0.1119], ["Ga", 0.3333, 0.1667, 0.1119], ["Ga", 0.5, 0.5, 0.1119], ["Ga", 0.6667, 0.8333, 0.1119], ["Ga", 0.5, 0.0, 0.1119], ["Ga", 0.6667, 0.3333, 0.1119], ["Ga", 0.8333, 0.6667, 0.1119], ["Ga", 0.8333, 0.1667, 0.1119], ["N", 0.1667, 0.6667, 0.1257], ["N", 0.3333, 1.0, 0.1257], ["N", 0.1667, 0.1667, 0.1257], ["N", 0.3333, 0.5, 0.1257], ["N", 0.5, 0.8333, 0.1257], ["N", 0.5, 0.3333, 0.1257], ["N", 0.6667, 0.6667, 0.1257], ["N", 0.8333, 1.0, 0.1257], ["N", 0.6667, 0.1667, 0.1257], ["N", 0.8333, 0.5, 0.1257], ["N", 0.0, 0.8333, 0.1257], ["N", 1.0, 0.3333, 0.1257], ["Ga", 0.1667, 0.6667, 0.1678], ["Ga", 0.3333, 1.0, 0.1678], ["Ga", 0.1667, 0.1667, 0.1678], ["Ga", 0.3333, 0.5, 0.1678], ["Ga", 0.5, 0.8333, 0.1678], ["Ga", 0.5, 0.3333, 0.1678], ["Ga", 0.6667, 0.6667, 0.1678], ["Ga", 0.8333, 1.0, 0.1678], ["Ga", 0.6667, 0.1667, 0.1678], ["Ga", 0.8333, 0.5, 0.1678], ["Ga", 0.0, 0.8333, 0.1678], ["Ga", 1.0, 0.3333, 0.1678], ["N", 0.0, 0.5, 0.1816], ["N", 0.1667, 0.8333, 0.1816], ["N", 0.0, 0.0, 0.1816], ["N", 0.1667, 0.3333, 0.1816], ["N", 0.3333, 0.6667, 0.1816], ["N", 0.3333, 0.1667, 0.1816], ["N", 0.5, 0.5, 0.1816], ["N", 0.6667, 0.8333, 0.1816], ["N", 0.5, 0.0, 0.1816], ["N", 0.6667, 0.3333, 0.1816], ["N", 0.8333, 0.6667, 0.1816], ["N", 0.8333, 0.1667, 0.1816], ["Ga", 0.0, 0.5, 0.2238], ["Ga", 0.1667, 0.8333, 0.2238], ["Ga", 0.0, 0.0, 0.2238], ["Ga", 0.1667, 0.3333, 0.2238], ["Ga", 0.3333, 0.6667, 0.2238], ["Ga", 0.3333, 0.1667, 0.2238], ["Ga", 0.5, 0.5, 0.2238], ["Ga", 0.6667, 0.8333, 0.2238], ["Ga", 0.5, 0.0, 0.2238], ["Ga", 0.6667, 0.3333, 0.2238], ["Ga", 0.8333, 0.6667, 0.2238], ["Ga", 0.8333, 0.1667, 0.2238], ["N", 0.1667, 0.6667, 0.2376], ["N", 0.3333, 1.0, 0.2376], ["N", 0.1667, 0.1667, 0.2376], ["N", 0.3333, 0.5, 0.2376], ["N", 0.5, 0.8333, 0.2376], ["N", 0.5, 0.3333, 0.2376], ["N", 0.6667, 0.6667, 0.2376], ["N", 0.8333, 1.0, 0.2376], ["N", 0.6667, 0.1667, 0.2376], ["N", 0.8333, 0.5, 0.2376], ["N", 0.0, 0.8333, 0.2376], ["N", 1.0, 0.3333, 0.2376], ["H", 0.3333, 1.0, 0.2595], ["H", 0.1667, 0.1667, 0.2595], ["H", 0.3333, 0.5, 0.2595], ["H", 0.5, 0.8333, 0.2595], ["H", 0.6667, 0.6667, 0.2595], ["H", 0.6667, 0.1667, 0.2595], ["H", 0.8333, 0.5, 0.2595], ["H", 0.0, 0.8333, 0.2595], ["H", 1.0, 0.3333, 0.2595], ["O", 0.9853, 0.5035, 0.9585], ["Y", 0.6768, 0.6714, 0.6724], ["O", 0.6823, 0.8653, 0.9594], ["O", 0.6706, 0.1909, 0.8635], ["O", 0.6887, 0.2949, 0.965], ["O", 0.0114, 0.5407, 0.8486], ["O", 0.4247, 0.7664, 0.8934], ["Y", 0.8149, 0.2843, 0.7369], ["La", 0.3573, 0.5386, 0.7938], ["O", 0.8492, 0.6962, 0.6452], ["Y", 0.8528, 0.0112, 0.9292], ["Y", 0.3132, 0.848, 0.7947], ["Y", 0.8895, 0.969, 0.8592], ["O", 0.9871, 0.9982, 0.9615], ["O", 0.0231, 0.8789, 0.8473], ["O", 0.7743, 0.11, 0.7705], ["O", 0.0943, 0.7336, 0.7738], ["O", 0.9546, 0.226, 0.7049], ["O", 0.2445, 0.5559, 0.7021], ["O", 0.2085, 0.2983, 0.816], ["O", 0.3548, 0.5495, 0.8463], ["Y", 0.004, 0.531, 0.7986], ["O", 0.448, 0.7789, 0.7704], ["Y", 0.4442, 0.72, 0.7246], ["O", 0.1844, 0.3266, 0.959], ["O", 0.4633, 0.3907, 0.7849], ["O", 0.8901, 0.9771, 0.8095], ["Y", 0.9039, 0.3215, 0.8696], ["Y", 0.0377, 0.8828, 0.6672], ["O", 0.5674, 0.3018, 0.8247], ["Y", 0.6142, 0.9802, 0.6748], ["O", 0.3328, 0.2078, 0.8622], ["Y", 0.193, 0.6967, 0.6802], ["O", 0.6596, 0.8927, 0.8473], ["O", 0.0422, 0.3958, 0.7658], ["O", 0.7476, 0.3895, 0.7715], ["O", 0.1061, 0.7673, 0.9005], ["Y", 0.3786, 0.3537, 0.9359], ["Y", 0.5173, 0.969, 0.863], ["Y", 0.9971, 0.1992, 0.7937], ["Y", 0.5637, 0.6708, 0.8634], ["O", 0.6941, 0.3561, 0.6444], ["O", 0.5067, 0.0473, 0.6442], ["O", 0.0261, 0.9905, 0.902], ["O", 0.6609, 0.8625, 0.7104], ["O", 0.8852, 0.2182, 0.9194], ["O", 0.1745, 0.8428, 0.9612], ["Y", 0.5018, 0.3963, 0.739], ["Y", 0.0099, 0.8607, 0.7976], ["O", 0.8863, 0.642, 0.8131], ["O", 0.8198, 0.4611, 0.8921], ["Y", 0.0136, 0.8433, 0.937], ["O", 0.5163, 0.5265, 0.9611], ["O", 0.0519, 0.5033, 0.6455], ["O", 0.6772, 0.1946, 0.6981], ["Y", 0.5123, 0.1425, 0.9394], ["Y", 0.5328, 0.6964, 0.9311], ["La", 0.909, 0.6639, 0.7296], ["Y", 0.6651, 0.5163, 0.8075], ["O", 0.8557, 0.1786, 0.6455], ["O", 0.6439, 0.8306, 0.6461], ["O", 0.9322, 0.4808, 0.71], ["O", 0.4719, 0.9546, 0.9608], ["Y", 0.2271, 0.3392, 0.864], ["O", 0.5597, 0.3382, 0.9186], ["O", 0.2253, 0.6374, 0.8114], ["Y", 0.858, 0.3558, 0.6699], ["O", 0.1339, 0.4531, 0.8896], ["O", 0.5056, 0.4904, 0.648], ["O", 0.8366, 0.6682, 0.9587], ["O", 0.9894, 0.0156, 0.6404], ["O", 0.6614, 0.5311, 0.7105], ["Y", 0.9146, 0.6512, 0.8631], ["O", 0.1704, 0.8169, 0.6437], ["O", 0.2883, 0.1717, 0.6442], ["O", 0.246, 0.0173, 0.7863], ["Y", 0.1891, 0.0314, 0.736], ["O", 0.8972, 0.3041, 0.8194], ["Y", 0.2307, 0.6477, 0.8602], ["O", 0.408, 0.8428, 0.6928], ["Y", 0.1504, 0.3734, 0.7301], ["O", 0.3999, 0.0116, 0.9019], ["O", 0.1025, 0.1696, 0.7536], ["O", 0.5948, 0.6718, 0.8089], ["Y", 0.3448, 0.2091, 0.8117], ["O", 0.1249, 0.8233, 0.7067], ["Y", 0.2077, 0.9771, 0.8762], ["Y", 0.8864, 0.9886, 0.7231], ["O", 0.3875, 0.1969, 0.7193], ["O", 0.8676, 0.8069, 0.6979], ["Y", 0.0741, 0.4029, 0.9341], ["O", 0.4365, 0.5021, 0.9002], ["O", 0.3281, 0.6511, 0.9556], ["O", 0.7241, 0.8212, 0.8999], ["O", 0.9477, 0.8766, 0.7538], ["La", 0.0879, 0.2162, 0.6628], ["Y", 0.5879, 0.3364, 0.8725], ["Y", 0.6878, 0.2129, 0.8055], ["O", 0.6789, 0.5563, 0.8558], ["La", 0.4879, 0.2272, 0.6709], ["O", 0.2963, 0.8749, 0.8462], ["Y", 0.6584, 0.8948, 0.7981], ["Y", 0.3015, 0.8078, 0.9298], ["O", 0.3554, 0.1711, 0.9607], ["Y", 0.7836, 0.4722, 0.9374], ["O", 0.9999, 0.1886, 0.8609], ["O", 0.3807, 0.5007, 0.7425], ["O", 0.5331, 0.9944, 0.8123], ["O", 0.0902, 0.0717, 0.6968]]}, "structure_after_r2scan": {"lattice_angstrom": [[9.567, 5.524, 0.0], [-9.567, 5.524, 0.0], [0.0, 0.0, 46.427]], "sites_fractional": [["Ga", 0.0055, 0.5039, 0.607], ["Ga", 0.1678, 0.8344, 0.6052], ["Ga", 0.9933, 0.9976, 0.6015], ["Ga", 0.1665, 0.3367, 0.5944], ["Ga", 0.3357, 0.6718, 0.5977], ["Ga", 0.3259, 0.1669, 0.6059], ["Ga", 0.5056, 0.4972, 0.6084], ["Ga", 0.6636, 0.8335, 0.6071], ["Ga", 0.4983, 0.012, 0.6062], ["Ga", 0.6732, 0.3379, 0.6052], ["Ga", 0.8344, 0.6694, 0.606], ["Ga", 0.8316, 0.1638, 0.6057], ["N", 0.1672, 0.6671, 0.5899], ["N", 0.3296, 0.0031, 0.5908], ["N", 0.1633, 0.1678, 0.5888], ["N", 0.3388, 0.5035, 0.5913], ["N", 0.5001, 0.8414, 0.5913], ["N", 0.4999, 0.3314, 0.5917], ["N", 0.6643, 0.6669, 0.5917], ["N", 0.826, 0.9975, 0.59], ["N", 0.6702, 0.1702, 0.5906], ["N", 0.8405, 0.5057, 0.5914], ["N", 0.0013, 0.8341, 0.5901], ["N", 0.9979, 0.3348, 0.5901], ["Ga", 0.1645, 0.6667, 0.548], ["Ga", 0.333, 0.0004, 0.5492], ["Ga", 0.1668, 0.1641, 0.547], ["Ga", 0.3374, 0.5018, 0.5473], ["Ga", 0.5031, 0.8376, 0.5486], ["Ga", 0.5004, 0.3328, 0.5497], ["Ga", 0.667, 0.6671, 0.5498], ["Ga", 0.8313, 0.9995, 0.5486], ["Ga", 0.667, 0.1674, 0.5491], ["Ga", 0.834, 0.5012, 0.5494], ["Ga", 0.9997, 0.8322, 0.5487], ["Ga", 0.9959, 0.3332, 0.5479], ["N", 0.0, 0.5, 0.5346], ["N", 0.1667, 0.8333, 0.5346], ["N", 0.0, 0.0, 0.5346], ["N", 0.1667, 0.3333, 0.5346], ["N", 0.3333, 0.6667, 0.5346], ["N", 0.3333, 0.1667, 0.5346], ["N", 0.5, 0.5, 0.5346], ["N", 0.6667, 0.8333, 0.5346], ["N", 0.5, 0.0, 0.5346], ["N", 0.6667, 0.3333, 0.5346], ["N", 0.8333, 0.6667, 0.5346], ["N", 0.8333, 0.1667, 0.5346], ["Ga", 0.0, 0.5, 0.4925], ["Ga", 0.1667, 0.8333, 0.4925], ["Ga", 0.0, 0.0, 0.4925], ["Ga", 0.1667, 0.3333, 0.4925], ["Ga", 0.3333, 0.6667, 0.4925], ["Ga", 0.3333, 0.1667, 0.4925], ["Ga", 0.5, 0.5, 0.4925], ["Ga", 0.6667, 0.8333, 0.4925], ["Ga", 0.5, 0.0, 0.4925], ["Ga", 0.6667, 0.3333, 0.4925], ["Ga", 0.8333, 0.6667, 0.4925], ["Ga", 0.8333, 0.1667, 0.4925], ["N", 0.1667, 0.6667, 0.4787], ["N", 0.3333, 1.0, 0.4787], ["N", 0.1667, 0.1667, 0.4787], ["N", 0.3333, 0.5, 0.4787], ["N", 0.5, 0.8333, 0.4787], ["N", 0.5, 0.3333, 0.4787], ["N", 0.6667, 0.6667, 0.4787], ["N", 0.8333, 1.0, 0.4787], ["N", 0.6667, 0.1667, 0.4787], ["N", 0.8333, 0.5, 0.4787], ["N", 0.0, 0.8333, 0.4787], ["N", 1.0, 0.3333, 0.4787], ["Ga", 0.1667, 0.6667, 0.4365], ["Ga", 0.3333, 1.0, 0.4365], ["Ga", 0.1667, 0.1667, 0.4365], ["Ga", 0.3333, 0.5, 0.4365], ["Ga", 0.5, 0.8333, 0.4365], ["Ga", 0.5, 0.3333, 0.4365], ["Ga", 0.6667, 0.6667, 0.4365], ["Ga", 0.8333, 1.0, 0.4365], ["Ga", 0.6667, 0.1667, 0.4365], ["Ga", 0.8333, 0.5, 0.4365], ["Ga", 0.0, 0.8333, 0.4365], ["Ga", 1.0, 0.3333, 0.4365], ["N", 0.0, 0.5, 0.4227], ["N", 0.1667, 0.8333, 0.4227], ["N", 0.0, 0.0, 0.4227], ["N", 0.1667, 0.3333, 0.4227], ["N", 0.3333, 0.6667, 0.4227], ["N", 0.3333, 0.1667, 0.4227], ["N", 0.5, 0.5, 0.4227], ["N", 0.6667, 0.8333, 0.4227], ["N", 0.5, 0.0, 0.4227], ["N", 0.6667, 0.3333, 0.4227], ["N", 0.8333, 0.6667, 0.4227], ["N", 0.8333, 0.1667, 0.4227], ["Ga", 0.0, 0.5, 0.3806], ["Ga", 0.1667, 0.8333, 0.3806], ["Ga", 0.0, 0.0, 0.3806], ["Ga", 0.1667, 0.3333, 0.3806], ["Ga", 0.3333, 0.6667, 0.3806], ["Ga", 0.3333, 0.1667, 0.3806], ["Ga", 0.5, 0.5, 0.3806], ["Ga", 0.6667, 0.8333, 0.3806], ["Ga", 0.5, 0.0, 0.3806], ["Ga", 0.6667, 0.3333, 0.3806], ["Ga", 0.8333, 0.6667, 0.3806], ["Ga", 0.8333, 0.1667, 0.3806], ["N", 0.1667, 0.6667, 0.3668], ["N", 0.3333, 1.0, 0.3668], ["N", 0.1667, 0.1667, 0.3668], ["N", 0.3333, 0.5, 0.3668], ["N", 0.5, 0.8333, 0.3668], ["N", 0.5, 0.3333, 0.3668], ["N", 0.6667, 0.6667, 0.3668], ["N", 0.8333, 1.0, 0.3668], ["N", 0.6667, 0.1667, 0.3668], ["N", 0.8333, 0.5, 0.3668], ["N", 0.0, 0.8333, 0.3668], ["N", 1.0, 0.3333, 0.3668], ["H", 0.3333, 1.0, 0.3448], ["H", 0.1667, 0.1667, 0.3448], ["H", 0.3333, 0.5, 0.3448], ["H", 0.5, 0.8333, 0.3448], ["H", 0.6667, 0.6667, 0.3448], ["H", 0.6667, 0.1667, 0.3448], ["H", 0.8333, 0.5, 0.3448], ["H", 0.0, 0.8333, 0.3448], ["H", 1.0, 0.3333, 0.3448], ["Ga", 0.9964, 0.5031, 0.9981], ["Ga", 0.1682, 0.8334, 0.0003], ["Ga", 0.0004, 0.9997, 0.0001], ["Ga", 0.1702, 0.3294, 0.9988], ["Ga", 0.3309, 0.6607, 0.9965], ["Ga", 0.3338, 0.1631, 0.0001], ["Ga", 0.5035, 0.5039, 0.0005], ["Ga", 0.668, 0.8357, 0.9984], ["Ga", 0.4928, 0.9853, 0.9996], ["Ga", 0.6652, 0.3263, 0.0025], ["Ga", 0.8316, 0.6666, 0.999], ["Ga", 0.8309, 0.1659, 0.0073], ["N", 0.1668, 0.6638, 0.0127], ["N", 0.3344, 0.9983, 0.0145], ["N", 0.1675, 0.1645, 0.0139], ["N", 0.3321, 0.4977, 0.0133], ["N", 0.497, 0.8234, 0.0134], ["N", 0.5005, 0.3338, 0.014], ["N", 0.6697, 0.671, 0.0137], ["N", 0.8338, 0.0, 0.0144], ["N", 0.6596, 0.1552, 0.0154], ["N", 0.8313, 0.4992, 0.0139], ["N", 0.9992, 0.8316, 0.0136], ["N", 0.0014, 0.3348, 0.0122], ["Ga", 0.1677, 0.6666, 0.0549], ["Ga", 0.3334, 0.9999, 0.0559], ["Ga", 0.1671, 0.1665, 0.0557], ["Ga", 0.3334, 0.5008, 0.0552], ["Ga", 0.4992, 0.8312, 0.0552], ["Ga", 0.4994, 0.3337, 0.0558], ["Ga", 0.6674, 0.6675, 0.0555], ["Ga", 0.833, 0.9978, 0.0566], ["Ga", 0.6637, 0.1645, 0.0572], ["Ga", 0.8338, 0.5011, 0.0557], ["Ga", 0.9999, 0.8326, 0.0555], ["Ga", 0.0025, 0.3359, 0.0559], ["N", 0.0, 0.5, 0.0697], ["N", 0.1667, 0.8333, 0.0697], ["N", 0.0, 0.0, 0.0697], ["N", 0.1667, 0.3333, 0.0697], ["N", 0.3333, 0.6667, 0.0697], ["N", 0.3333, 0.1667, 0.0697], ["N", 0.5, 0.5, 0.0697], ["N", 0.6667, 0.8333, 0.0697], ["N", 0.5, 0.0, 0.0697], ["N", 0.6667, 0.3333, 0.0697], ["N", 0.8333, 0.6667, 0.0697], ["N", 0.8333, 0.1667, 0.0697], ["Ga", 0.0, 0.5, 0.1119], ["Ga", 0.1667, 0.8333, 0.1119], ["Ga", 0.0, 0.0, 0.1119], ["Ga", 0.1667, 0.3333, 0.1119], ["Ga", 0.3333, 0.6667, 0.1119], ["Ga", 0.3333, 0.1667, 0.1119], ["Ga", 0.5, 0.5, 0.1119], ["Ga", 0.6667, 0.8333, 0.1119], ["Ga", 0.5, 0.0, 0.1119], ["Ga", 0.6667, 0.3333, 0.1119], ["Ga", 0.8333, 0.6667, 0.1119], ["Ga", 0.8333, 0.1667, 0.1119], ["N", 0.1667, 0.6667, 0.1257], ["N", 0.3333, 1.0, 0.1257], ["N", 0.1667, 0.1667, 0.1257], ["N", 0.3333, 0.5, 0.1257], ["N", 0.5, 0.8333, 0.1257], ["N", 0.5, 0.3333, 0.1257], ["N", 0.6667, 0.6667, 0.1257], ["N", 0.8333, 1.0, 0.1257], ["N", 0.6667, 0.1667, 0.1257], ["N", 0.8333, 0.5, 0.1257], ["N", 0.0, 0.8333, 0.1257], ["N", 1.0, 0.3333, 0.1257], ["Ga", 0.1667, 0.6667, 0.1678], ["Ga", 0.3333, 1.0, 0.1678], ["Ga", 0.1667, 0.1667, 0.1678], ["Ga", 0.3333, 0.5, 0.1678], ["Ga", 0.5, 0.8333, 0.1678], ["Ga", 0.5, 0.3333, 0.1678], ["Ga", 0.6667, 0.6667, 0.1678], ["Ga", 0.8333, 1.0, 0.1678], ["Ga", 0.6667, 0.1667, 0.1678], ["Ga", 0.8333, 0.5, 0.1678], ["Ga", 0.0, 0.8333, 0.1678], ["Ga", 1.0, 0.3333, 0.1678], ["N", 0.0, 0.5, 0.1816], ["N", 0.1667, 0.8333, 0.1816], ["N", 0.0, 0.0, 0.1816], ["N", 0.1667, 0.3333, 0.1816], ["N", 0.3333, 0.6667, 0.1816], ["N", 0.3333, 0.1667, 0.1816], ["N", 0.5, 0.5, 0.1816], ["N", 0.6667, 0.8333, 0.1816], ["N", 0.5, 0.0, 0.1816], ["N", 0.6667, 0.3333, 0.1816], ["N", 0.8333, 0.6667, 0.1816], ["N", 0.8333, 0.1667, 0.1816], ["Ga", 0.0, 0.5, 0.2238], ["Ga", 0.1667, 0.8333, 0.2238], ["Ga", 0.0, 0.0, 0.2238], ["Ga", 0.1667, 0.3333, 0.2238], ["Ga", 0.3333, 0.6667, 0.2238], ["Ga", 0.3333, 0.1667, 0.2238], ["Ga", 0.5, 0.5, 0.2238], ["Ga", 0.6667, 0.8333, 0.2238], ["Ga", 0.5, 0.0, 0.2238], ["Ga", 0.6667, 0.3333, 0.2238], ["Ga", 0.8333, 0.6667, 0.2238], ["Ga", 0.8333, 0.1667, 0.2238], ["N", 0.1667, 0.6667, 0.2376], ["N", 0.3333, 1.0, 0.2376], ["N", 0.1667, 0.1667, 0.2376], ["N", 0.3333, 0.5, 0.2376], ["N", 0.5, 0.8333, 0.2376], ["N", 0.5, 0.3333, 0.2376], ["N", 0.6667, 0.6667, 0.2376], ["N", 0.8333, 1.0, 0.2376], ["N", 0.6667, 0.1667, 0.2376], ["N", 0.8333, 0.5, 0.2376], ["N", 0.0, 0.8333, 0.2376], ["N", 1.0, 0.3333, 0.2376], ["H", 0.3333, 1.0, 0.2595], ["H", 0.1667, 0.1667, 0.2595], ["H", 0.3333, 0.5, 0.2595], ["H", 0.5, 0.8333, 0.2595], ["H", 0.6667, 0.6667, 0.2595], ["H", 0.6667, 0.1667, 0.2595], ["H", 0.8333, 0.5, 0.2595], ["H", 0.0, 0.8333, 0.2595], ["H", 1.0, 0.3333, 0.2595], ["O", 0.9796, 0.5001, 0.9585], ["Y", 0.6654, 0.6685, 0.6723], ["O", 0.6805, 0.8634, 0.9594], ["O", 0.6596, 0.1824, 0.863], ["O", 0.6817, 0.2916, 0.9649], ["O", 0.9979, 0.5334, 0.8483], ["O", 0.4155, 0.7604, 0.8931], ["Y", 0.8024, 0.2758, 0.7374], ["La", 0.3421, 0.5286, 0.7941], ["O", 0.8387, 0.6947, 0.6446], ["Y", 0.8501, 0.0069, 0.9287], ["Y", 0.2997, 0.8388, 0.7944], ["Y", 0.8752, 0.9581, 0.8589], ["O", 0.9843, 0.9937, 0.9613], ["O", 0.0115, 0.8708, 0.847], ["O", 0.7617, 0.1019, 0.7706], ["O", 0.0784, 0.7234, 0.7737], ["O", 0.939, 0.2154, 0.7054], ["O", 0.2328, 0.5371, 0.6994], ["O", 0.1928, 0.2862, 0.8165], ["O", 0.3407, 0.5395, 0.8467], ["Y", 0.9884, 0.5214, 0.7985], ["O", 0.4342, 0.7709, 0.7698], ["Y", 0.4283, 0.7085, 0.7242], ["O", 0.1799, 0.3258, 0.9591], ["O", 0.4483, 0.3789, 0.7846], ["O", 0.8766, 0.9686, 0.8095], ["Y", 0.8926, 0.3147, 0.8695], ["Y", 0.0255, 0.8712, 0.6675], ["O", 0.5537, 0.2914, 0.8245], ["Y", 0.5939, 0.9716, 0.6754], ["O", 0.3205, 0.2002, 0.8625], ["Y", 0.1742, 0.6787, 0.6798], ["O", 0.6454, 0.8813, 0.847], ["O", 0.0277, 0.3862, 0.7658], ["O", 0.7417, 0.3855, 0.7722], ["O", 0.0989, 0.759, 0.9005], ["Y", 0.3732, 0.351, 0.936], ["Y", 0.5054, 0.9602, 0.8625], ["Y", 0.9832, 0.1894, 0.7932], ["Y", 0.5494, 0.6612, 0.8638], ["O", 0.6987, 0.3557, 0.6441], ["O", 0.502, 0.0513, 0.6441], ["O", 0.0178, 0.9811, 0.9019], ["O", 0.6433, 0.8487, 0.7096], ["O", 0.8785, 0.2134, 0.9206], ["O", 0.1705, 0.8399, 0.9611], ["Y", 0.4857, 0.3903, 0.7388], ["Y", 0.9964, 0.852, 0.7974], ["O", 0.8716, 0.6342, 0.8132], ["O", 0.8084, 0.4527, 0.8917], ["Y", 0.0083, 0.8369, 0.9368], ["O", 0.5129, 0.5239, 0.9611], ["O", 0.0435, 0.4974, 0.6453], ["O", 0.6658, 0.1876, 0.6982], ["Y", 0.5059, 0.1389, 0.9389], ["Y", 0.5274, 0.6938, 0.9314], ["La", 0.8981, 0.6552, 0.7299], ["Y", 0.651, 0.5065, 0.8074], ["O", 0.8569, 0.1752, 0.6448], ["O", 0.6323, 0.8274, 0.6458], ["O", 0.9249, 0.4729, 0.7101], ["O", 0.4684, 0.9529, 0.9606], ["Y", 0.2114, 0.3277, 0.8639], ["O", 0.5522, 0.3345, 0.9185], ["O", 0.2117, 0.6294, 0.8114], ["Y", 0.8531, 0.3429, 0.6705], ["O", 0.1208, 0.4448, 0.8891], ["O", 0.5059, 0.4845, 0.6472], ["O", 0.8321, 0.6633, 0.9589], ["O", 0.9901, 0.011, 0.6402], ["O", 0.6421, 0.5146, 0.7085], ["Y", 0.9003, 0.6427, 0.8626], ["O", 0.1604, 0.8085, 0.6437], ["O", 0.2896, 0.1779, 0.644], ["O", 0.2326, 0.0088, 0.7858], ["Y", 0.1763, 0.0259, 0.736], ["O", 0.8863, 0.2945, 0.8197], ["Y", 0.2175, 0.6398, 0.8602], ["O", 0.3897, 0.8264, 0.6919], ["Y", 0.135, 0.3643, 0.73], ["O", 0.3907, 0.0062, 0.9017], ["O", 0.0925, 0.1642, 0.7534], ["O", 0.5813, 0.6619, 0.8078], ["Y", 0.3309, 0.1991, 0.8117], ["O", 0.1081, 0.8085, 0.7066], ["Y", 0.1962, 0.9683, 0.876], ["Y", 0.8699, 0.9773, 0.7226], ["O", 0.3708, 0.1959, 0.7181], ["O", 0.853, 0.7961, 0.6981], ["Y", 0.0672, 0.3993, 0.9339], ["O", 0.4284, 0.501, 0.9012], ["O", 0.3251, 0.6508, 0.956], ["O", 0.7157, 0.8145, 0.8997], ["O", 0.9351, 0.8703, 0.7535], ["La", 0.0847, 0.2091, 0.6634], ["Y", 0.5757, 0.3268, 0.8723], ["Y", 0.676, 0.2035, 0.8062], ["O", 0.664, 0.546, 0.8557], ["La", 0.4916, 0.2466, 0.6707], ["O", 0.2848, 0.8675, 0.846], ["Y", 0.6443, 0.8847, 0.7979], ["Y", 0.2966, 0.8045, 0.9294], ["O", 0.3522, 0.1696, 0.9609], ["Y", 0.7762, 0.4672, 0.937], ["O", 0.9843, 0.1765, 0.8625], ["O", 0.3652, 0.494, 0.7426], ["O", 0.5203, 0.985, 0.8122], ["O", 0.0741, 0.0584, 0.6971]]}, "definitions": "The barrier for holes is the channel's valence edge less the insulator's, and that for electrons is the insulator's conduction edge less the channel's. By our own rule, the glass's valence edge passes over one filled level for every 20 anions, which in oxides usually puts it 0.2 to 0.7 eV under the highest, and with nitrogen can put it further. Its conduction edge passes over up to as many empty levels that are spread over fewer than ten atoms.", "run_times": ["r²SCAN and HSE06 on the channel's crystal (4 atoms): 11 s on 16 vCPUs (Intel Xeon).", "melt, quench and vibrations of the glass with PET-MAD, 6 runs (100 atoms): 885 to 1,551 s each on 4 vCPUs (AMD EPYC, Intel Xeon).", "r²SCAN relaxation of the glass in the DFT code, 6 runs (100 atoms): 104 to 495 s each on 16 vCPUs (AMD EPYC, Intel Xeon).", "levels of the glass in the DFT code, once with HSE06 and twice with dielectric-dependent PBE0, 6 runs (100 atoms): 211 to 516 s each on 16 vCPUs (AMD EPYC, Intel Xeon).", "melt and quench of the insulator on the channel with PET-MAD, 10 runs (277 atoms): 616 to 2,309 s each on 16 vCPUs (AMD EPYC, Intel Xeon).", "r²SCAN relaxation of the stack in the DFT code, 10 runs (367 atoms): 325 to 949 s each on 16 vCPUs (AMD EPYC, Intel Xeon)."]}